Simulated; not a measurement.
{"formula": "AgBOF2", "space_group": "P2_1/c", "property": "electric field gradients and quadrupole couplings", "method": {"name": "r²SCAN", "program": "dft", "known_error": "In our tests on 74 crystals, 83 quadrupole couplings of various elements lay typically 10% from the measured ones, and within 25% four times in five, though small ones can be far off."}, "notes": ["The gradients are for atoms at rest. Vzz is the tensor's principal value of largest size. A coupling is the size of eQVzz/h, for the isotope's tabulated quadrupole moment Q (Stone, IAEA, INDC(NDS)-0833, 2021). A site's number counts its element's sites in the structure's order.", "The remaining notes are on the crystal's structure and ground state.", "r²SCAN puts Cu's and Ag's filled d levels too high, so such a compound's gap is typically 1 to 2 eV too narrow, and can close."], "caution": "Some of these results are doubtful; see the notes after them.", "structure": {"cell": {"a": 9.39, "b": 6.569, "c": 14.519, "beta": 128.65}, "sites": [["Ag", "4e", 0.1029, 0.0763, 0.4159], ["Ag", "4e", 0.2883, 0.5699, 0.581], ["Ag", "4e", 0.3224, 0.7527, 0.843], ["B", "4e", 0.1052, 0.1066, 0.1805], ["B", "4e", 0.2976, 0.1266, 0.6881], ["B", "4e", 0.3593, 0.2437, 0.8736], ["O", "4e", 0.1873, 0.1949, 0.134], ["O", "4e", 0.2239, 0.0976, 0.3079], ["O", "4e", 0.3455, 0.0821, 0.8016], ["F", "4e", 0.0472, 0.5941, 0.6341], ["F", "4e", 0.0618, 0.7144, 0.3635], ["F", "4e", 0.1994, 0.5477, 0.1113], ["F", "4e", 0.3431, 0.1593, 0.9578], ["F", "4e", 0.4569, 0.146, 0.6972], ["F", "4e", 0.4602, 0.669, 0.0565]], "relaxed_in": "r²SCAN", "starting_structure": "a guess, made by putting other elements into another crystal's structure, and relaxing or resizing it with learned potentials"}, "values": {"sites": {"Ag1": {"Vzz_1e21_V_per_m2": 6.72, "asymmetry": 0.46}, "Ag2": {"Vzz_1e21_V_per_m2": -7.24, "asymmetry": 0.52}, "Ag3": {"Vzz_1e21_V_per_m2": -9.61, "asymmetry": 0.07}, "B1": {"Vzz_1e21_V_per_m2": 0.82, "asymmetry": 0.92, "Vzz_axis": "at 43° to its shortest bond (to F)", "isotope": "11B", "quadrupole_coupling_size_MHz": 0.809, "highest_NQR_line_MHz": 0.458}, "B2": {"Vzz_1e21_V_per_m2": 0.72, "asymmetry": 0.79, "Vzz_axis": "at 49° to its shortest bond (to F)", "isotope": "11B", "quadrupole_coupling_size_MHz": 0.711, "highest_NQR_line_MHz": 0.391}, "B3": {"Vzz_1e21_V_per_m2": 0.67, "asymmetry": 0.85, "Vzz_axis": "at 37° to its shortest bond (to F)", "isotope": "11B", "quadrupole_coupling_size_MHz": 0.662, "highest_NQR_line_MHz": 0.369}, "O1": {"Vzz_1e21_V_per_m2": -8.49, "asymmetry": 0.95, "isotope": "17O", "quadrupole_coupling_size_MHz": 5.25, "highest_NQR_line_MHz": 1.4}, "O2": {"Vzz_1e21_V_per_m2": 7.6, "asymmetry": 0.95, "isotope": "17O", "quadrupole_coupling_size_MHz": 4.71, "highest_NQR_line_MHz": 1.25}, "O3": {"Vzz_1e21_V_per_m2": -8.4, "asymmetry": 0.89, "isotope": "17O", "quadrupole_coupling_size_MHz": 5.2, "highest_NQR_line_MHz": 1.4}, "F1": {"Vzz_1e21_V_per_m2": 14.7, "asymmetry": 0.07}, "F2": {"Vzz_1e21_V_per_m2": 13.4, "asymmetry": 0.1}, "F3": {"Vzz_1e21_V_per_m2": 12.8, "asymmetry": 0.15}, "F4": {"Vzz_1e21_V_per_m2": 14.2, "asymmetry": 0.07}, "F5": {"Vzz_1e21_V_per_m2": 14.7, "asymmetry": 0.17}, "F6": {"Vzz_1e21_V_per_m2": 13.5, "asymmetry": 0.09}}}, "ground_state": {"method": "r²SCAN", "program": "dft", "energy_above_hull_meV_per_atom": 0, "magnetic_order": "none"}, "notes_on_the_results": {"notes": ["By Löwdin's projections, B1's p orbital along the axis of Vzz holds 0.52 electrons, and the two across it 0.57 each on average; B2's p orbital along the axis of Vzz holds 0.52 electrons, and the two across it 0.57 each on average; B3's p orbital along the axis of Vzz holds 0.52 electrons, and the two across it 0.57 each on average. These counts move charge from anions to cations, so they compare only between sites with like neighbours, and to about 0.03 electron. In our tests an imbalance of under 0.2 electron followed the gradient poorly.", "Where the asymmetry is near 1, Vzz's sign and axis say little."]}, "run_times": {"this_property": ["r²SCAN single point with electric field gradients (60 atoms, 60 k-points): 43 s on 16 vCPUs (Intel Xeon).", "r²SCAN single point (60 atoms, 60 k-points): 29 s on 16 vCPUs (AMD EPYC).", "Together these used 19 vCPU-minutes."]}}